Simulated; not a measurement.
{"formula": "NiCuZn", "space_group": "Imm2", "property": "relaxed structure and formation energy", "method": {"name": "r²SCAN", "program": "dft", "known_error": "On alloys and other crystals with few anions or none in our tests, it missed measured formation enthalpies by 0.05 eV per atom and volumes by 1.5% on average. Its competing phases and elements may have used any of our builds. Put on one zero, their energies agreed within 0.13 meV per atom in nine of ten, but about one magnetic run in fifty ended in another state."}, "notes": ["A learned potential took the relaxation's first steps, and DFT finished it. No distortion of lower symmetry was looked for, except any that an order of spins or orbitals brings, so the crystal may be unstable against one.", "The hull is built from a list of measured and predicted phases of these elements, in the same method. Most of those were relaxed by a learned potential and then loosely by DFT, which in a few left the potential's cell as it was.", "In our tests the cohesive energies of 22 transition metals missed by 0.4 eV per atom on average, and a compound carries its elements' errors in proportion.", "The states at the Fermi level are averaged over about 0.1 eV.", "The formation energy is relative to ferromagnetic fcc Ni, fcc Cu and hcp Zn.", "Our list of phases has no other structure of this formula, so none was compared."], "structure": {"cell": {"a": 2.596, "b": 3.502, "c": 7.642}, "sites": [["Ni", "2a", 0, 0, 0], ["Cu", "2a", 0, 0, 0.3349], ["Zn", "2a", 0, 0, 0.6639]], "relaxed_in": "r²SCAN", "before_relaxation": {"source": "a calculated one from the Alexandria database", "space_group": "Imm2", "cell": {"a": 2.644, "b": 3.522, "c": 7.795}, "sites": [["Ni", "2a", 0, 0, 0], ["Cu", "2a", 0, 0, 0.3352], ["Zn", "2a", 0, 0, 0.6641]]}}, "values": {"formation_energy_eV_per_atom": -0.113, "energy_above_hull_meV_per_atom": 56, "cohesive_energy_eV_per_atom": 3.45, "band_gap_eV": 0.0, "states_at_fermi_level_per_eV_per_atom": 0.38, "unenhanced_sommerfeld_coefficient_mJ_per_K2_per_mol_of_atoms": 0.89, "density_g_per_cm3": 8.97, "volume_Å3_per_atom": 11.58, "magnetic_order": "none", "dimensions_of_bonding": 3, "is_polar": true, "nearest_neighbours_Å": {"Cu–Zn": 2.51, "Ni–Zn": 2.51}, "neighbours": {"Ni": "5 Zn (4 at 2.51 and 1 at 2.57 Å), 5 Cu (4 at 2.52 and 1 at 2.56 Å) and 2 Ni at 2.60 Å [cuboctahedron]", "Cu": "5 Zn (1 at 2.51 and 4 at 2.54 Å), 5 Ni (4 at 2.52 and 1 at 2.56 Å) and 2 Cu at 2.60 Å [cuboctahedron]", "Zn": "5 Ni (4 at 2.51 and 1 at 2.57 Å), 5 Cu (1 at 2.51 and 4 at 2.54 Å) and 2 Zn at 2.60 Å [cuboctahedron]"}, "lowest_mixture_of_other_formulas": [{"formula": "NiZn", "space_group": "P4/mmm", "share_of_atoms": 0.667, "formation_energy_eV_per_atom": -0.254, "structure_is_from": "the Materials Project"}, {"formula": "Cu", "share_of_atoms": 0.333}], "energy_above_that_mixture_meV_per_atom": 56}, "notes_on_the_results": {"notes": ["No lower state came from starting with parallel or opposed spins."]}, "run_times": {"relaxation_and_ground_state": ["The learned potential PET-OMat, first guess at the structure, which DFT may not use (3 atoms): 7 s on 4 vCPUs (AMD EPYC).", "r²SCAN single point, 10 runs: from 5 s (3 atoms, 1,024 k-points, light settings) to 25 s (6 atoms, 480 k-points, spin-polarised, light settings) on 4 vCPUs (AMD EPYC), summing to 2.3 min.", "r²SCAN relaxation (3 atoms, 1,125 k-points, 6 steps): 13 s on 4 vCPUs (AMD EPYC).", "r²SCAN relaxation (3 atoms, 6,000 k-points, 6 steps): 22 s on 16 vCPUs (AMD EPYC).", "r²SCAN single point with band energies (3 atoms, 1,280 k-points, bands at 915 k-points): 25 s on 4 vCPUs (AMD EPYC).", "Together these used 18 vCPU-minutes."]}}